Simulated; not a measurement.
{"series": "Ions by the loss of Me from ZrMeX2, in the gas", "what_changes": "the ligand X", "about": "These values are gathered from the members' own records, and the series may have further members that aren't given here. A pair of members is compared in the methods that have both. The methods disagree on it if two put it in opposite orders, each by more than any stated margin, and it's otherwise too close to tell if one is within that margin. Signs are counted likewise. A percentage is null where the mean size is within the margin. Agreement between methods doesn't show that they're right.", "quantities": [{"quantity": "the threshold at 0 K of dissociative attachment, with the electron on what is lost, in eV", "methods_and_checks": ["A threshold is the least energy that an electron has to bring for the parts at rest, with no barrier or resonance calculated, and a negative one means that the step gives out energy. Single points in PySCF, in a triple-zeta basis with diffuse functions (quadruple zeta for CCSD(T)), on ωB97X-D3(BJ) structures, with a shared spin–orbit shift and, unless the value is vertical, zero-point energy. A member may never have been made. Each ion has the lowest form that any start reached. Other isomers weren't searched for, and may lie lower. Thresholds of attachment aren't checked against measurements."], "members": [{"member": "e⁻ + ZrCp2Me → ZrCp2 + CH3⁻ (X = Cp)", "ωB97M-V": 2.9, "PBE0-D3(BJ)": 2.86, "r²SCAN-D4": 2.81, "B2GP-PLYP-D3(BJ)": 2.98}, {"member": "e⁻ + Zr(MeCp)2Me → Zr(MeCp)2 + CH3⁻ (X = MeCp, methylcyclopentadienyl)", "ωB97M-V": 2.97, "PBE0-D3(BJ)": 2.93, "r²SCAN-D4": 2.89, "B2GP-PLYP-D3(BJ)": 3.05}, {"member": "e⁻ + ZrMeF2 → ZrF2 + CH3⁻ (X = F)", "note": "The singlet of ZrF2 lies too close to its triplet to be sure of its spin.", "ωB97M-V": 3.2, "PBE0-D3(BJ)": 3.22, "r²SCAN-D4": 3.16, "B2GP-PLYP-D3(BJ)": 3.24, "CCSD(T)": 3.17}, {"member": "e⁻ + ZrMeCl2 → ZrCl2 + CH3⁻ (X = Cl)", "ωB97M-V": 3.12, "PBE0-D3(BJ)": 3.16, "r²SCAN-D4": 3.11, "B2GP-PLYP-D3(BJ)": 3.17, "CCSD(T)": 3.11}], "agreement": {"margin": 0.05, "all methods": {"on_each_member's_sign": {"agree": 4, "disagree": 0}, "on_each_pair's_order": {"agree": 5, "disagree": 0, "too_close_to_tell": 1}}, "PBE0-D3(BJ) against ωB97M-V": {"on_each_member's_sign": {"agree": 4, "disagree": 0}, "on_each_pair's_order": {"agree": 6, "disagree": 0}, "mean_difference": -0.005, "mean_absolute_difference_as_percent_of_the_mean_size": 1.1, "mean_absolute_difference_in_changes_between_members_as_percent_of_their_mean_size": 28.6}, "r²SCAN-D4 against ωB97M-V": {"on_each_member's_sign": {"agree": 4, "disagree": 0}, "on_each_pair's_order": {"agree": 5, "disagree": 0, "too_close_to_tell": 1}, "mean_difference": -0.055, "mean_absolute_difference_as_percent_of_the_mean_size": 1.8, "mean_absolute_difference_in_changes_between_members_as_percent_of_their_mean_size": 26.7}, "B2GP-PLYP-D3(BJ) against ωB97M-V": {"on_each_member's_sign": {"agree": 4, "disagree": 0}, "on_each_pair's_order": {"agree": 6, "disagree": 0}, "mean_difference": 0.0625, "mean_absolute_difference_as_percent_of_the_mean_size": 2.1, "mean_absolute_difference_in_changes_between_members_as_percent_of_their_mean_size": 14.3}, "CCSD(T) against ωB97M-V": {"on_each_member's_sign": {"agree": 2, "disagree": 0}, "on_each_pair's_order": {"agree": 1, "disagree": 0}, "mean_difference": -0.02, "mean_absolute_difference_as_percent_of_the_mean_size": 0.6, "mean_absolute_difference_in_changes_between_members_as_percent_of_their_mean_size": 25.0}}}, {"quantity": "the threshold at 0 K of dissociative ionisation, in eV", "methods_and_checks": ["A threshold is the least energy that an electron has to bring for the parts at rest, with no barrier or resonance calculated, and a negative one means that the step gives out energy. Single points in PySCF, in a triple-zeta basis with diffuse functions (quadruple zeta for CCSD(T)), on ωB97X-D3(BJ) structures, with a shared spin–orbit shift and, unless the value is vertical, zero-point energy. A member may never have been made. Each ion has the lowest form that any start reached. Other isomers weren't searched for, and may lie lower. The check that follows covers only the members that are marked as within it. On 16 measured thresholds of dissociative ionisation (of halomethanes, three hydrides and three carbonyls), ωB97M-V is off by a mean of 0.25 eV (2.1%), which passes the limit of 3% that was set beforehand, as do its trends."], "members": [{"member": "e⁻ + ZrCp2Me → ZrCp2⁺ + CH3 + 2 e⁻ (X = Cp)", "ωB97M-V": 8.16, "PBE0-D3(BJ)": 8.03, "r²SCAN-D4": 8.0, "B2GP-PLYP-D3(BJ)": 8.12}, {"member": "e⁻ + Zr(MeCp)2Me → Zr(MeCp)2⁺ + CH3 + 2 e⁻ (X = MeCp, methylcyclopentadienyl)", "ωB97M-V": 8.03, "PBE0-D3(BJ)": 7.89, "r²SCAN-D4": 7.86, "B2GP-PLYP-D3(BJ)": 8.0}, {"member": "e⁻ + ZrMeCl2 → ZrCl2⁺ + CH3 + 2 e⁻ (X = Cl)", "ωB97M-V": 10.37, "PBE0-D3(BJ)": 10.31, "r²SCAN-D4": 10.18, "B2GP-PLYP-D3(BJ)": 10.35, "CCSD(T)": 10.42}], "agreement": {"margin": 0.05, "all methods": {"on_each_member's_sign": {"agree": 3, "disagree": 0}, "on_each_pair's_order": {"agree": 3, "disagree": 0}}, "PBE0-D3(BJ) against ωB97M-V": {"on_each_member's_sign": {"agree": 3, "disagree": 0}, "on_each_pair's_order": {"agree": 3, "disagree": 0}, "mean_difference": -0.11, "mean_absolute_difference_as_percent_of_the_mean_size": 1.2, "mean_absolute_difference_in_changes_between_members_as_percent_of_their_mean_size": 3.4}, "r²SCAN-D4 against ωB97M-V": {"on_each_member's_sign": {"agree": 3, "disagree": 0}, "on_each_pair's_order": {"agree": 3, "disagree": 0}, "mean_difference": -0.173, "mean_absolute_difference_as_percent_of_the_mean_size": 2.0, "mean_absolute_difference_in_changes_between_members_as_percent_of_their_mean_size": 1.3}, "B2GP-PLYP-D3(BJ) against ωB97M-V": {"on_each_member's_sign": {"agree": 3, "disagree": 0}, "on_each_pair's_order": {"agree": 3, "disagree": 0}, "mean_difference": -0.03, "mean_absolute_difference_as_percent_of_the_mean_size": 0.3, "mean_absolute_difference_in_changes_between_members_as_percent_of_their_mean_size": 0.9}}}, {"quantity": "the threshold at 0 K of dissociative attachment, with the electron on what remains, in eV", "methods_and_checks": ["A threshold is the least energy that an electron has to bring for the parts at rest, with no barrier or resonance calculated, and a negative one means that the step gives out energy. Single points in PySCF, in a triple-zeta basis with diffuse functions (quadruple zeta for CCSD(T)), on ωB97X-D3(BJ) structures, with a shared spin–orbit shift and, unless the value is vertical, zero-point energy. A member may never have been made. Each ion has the lowest form that any start reached. Other isomers weren't searched for, and may lie lower. Thresholds of attachment aren't checked against measurements."], "members": [{"member": "e⁻ + ZrCp2Me → ZrCp2⁻ + CH3 (X = Cp)", "ωB97M-V": 2.69, "PBE0-D3(BJ)": 2.35, "r²SCAN-D4": 2.16, "B2GP-PLYP-D3(BJ)": 2.56}, {"member": "e⁻ + Zr(MeCp)2Me → Zr(MeCp)2⁻ + CH3 (X = MeCp, methylcyclopentadienyl)", "ωB97M-V": 2.77, "PBE0-D3(BJ)": 2.44, "r²SCAN-D4": 2.25, "B2GP-PLYP-D3(BJ)": 2.64}, {"member": "e⁻ + ZrMeCl2 → ZrCl2⁻ + CH3 (X = Cl)", "ωB97M-V": 1.62, "PBE0-D3(BJ)": 1.82, "r²SCAN-D4": 1.65, "B2GP-PLYP-D3(BJ)": 1.65, "CCSD(T)": 1.58}], "agreement": {"margin": 0.05, "all methods": {"on_each_member's_sign": {"agree": 3, "disagree": 0}, "on_each_pair's_order": {"agree": 3, "disagree": 0}}, "PBE0-D3(BJ) against ωB97M-V": {"on_each_member's_sign": {"agree": 3, "disagree": 0}, "on_each_pair's_order": {"agree": 3, "disagree": 0}, "mean_difference": -0.157, "mean_absolute_difference_as_percent_of_the_mean_size": 12.3, "mean_absolute_difference_in_changes_between_members_as_percent_of_their_mean_size": 47.0}, "r²SCAN-D4 against ωB97M-V": {"on_each_member's_sign": {"agree": 3, "disagree": 0}, "on_each_pair's_order": {"agree": 3, "disagree": 0}, "mean_difference": -0.34, "mean_absolute_difference_as_percent_of_the_mean_size": 15.3, "mean_absolute_difference_in_changes_between_members_as_percent_of_their_mean_size": 48.7}, "B2GP-PLYP-D3(BJ) against ωB97M-V": {"on_each_member's_sign": {"agree": 3, "disagree": 0}, "on_each_pair's_order": {"agree": 3, "disagree": 0}, "mean_difference": -0.0767, "mean_absolute_difference_as_percent_of_the_mean_size": 4.1, "mean_absolute_difference_in_changes_between_members_as_percent_of_their_mean_size": 13.9}}}]}